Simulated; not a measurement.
{"molecule": "W(tBu)Cl5", "what": "How (tert-butyl)pentachlorotungsten ionises, takes up an electron and breaks into ions, in the gas", "formula": "C4H9Cl5W", "ligands": {"tBu": "tert-butyl"}, "about": "Each species is calculated as one molecule in vacuum, in its lowest form found. Molecules are chosen to fill series, and some have never been made.", "series": ["The ions of WCl5X, in the gas", "Ions by the loss of X from WCl5X, in the gas", "Ions by the loss of Cl from WCl5X, in the gas"], "method": {"program": "PySCF 2.15.1, with density fitting. Our own code converges most of its orbitals, by direct minimisation, moves the atoms, and does some of its sums in a faster order.", "structures": "Relaxed in ωB97X-D3(BJ) and def2-TZVP (def2-SVP on C and H past 12 atoms), with core potentials beyond Kr, and with diffuse s and p functions for an anion. Differences of its forces gave the harmonic vibrations. Hirshfeld's charges and spins rest on spherical, spin-restricted Hartree–Fock atoms in their ground configurations, with fractional fillings.", "search": "A neutral's shapes, conformers and spins were searched with the learned potential OrbMol-v2, and then with DFT. Each ion was relaxed in its likely spins, first in def2-SVP, from the neutral's structure, from forms that the potential proposed and, with up to 8 atoms, from stretched and bent ones. It's the lowest form that any start reached, even if its bonds changed. Other isomers weren't searched for, and may lie lower. For W(tBu)Cl5⁺, a low form with other bonds that the search had passed over was then tried in ωB97M-V. Whatever its spin, such a further form is given only if, with the shared terms, it's over 0.05 eV below the first in ωB97M-V, and below it in another functional too.", "energies": "Differences of single points on those structures, with all electrons and scalar relativity (X2C), in x2c-TZVPPall with diffuse s, p and d functions (on H, x2c-TZVPall with a diffuse s). Each electronic state is the lowest found in ωB97X-D3(BJ), and the other methods start from it. Open shells are unrestricted, and so is a singlet where that was found to lower it. The main method is ωB97M-V, whose VV10 term is added after convergence, and B2GP-PLYP is a double hybrid. Each species has the spin that is lowest in ωB97M-V, unless all three other functionals put another lower. PBE0, and r²SCAN more so, tend to spread a hole or an extra electron too widely, which makes such ions too stable. An anion counts only if it holds its electron, in ωB97M-V and at its own structure, since the energy of one that doesn't depends on the basis.", "shared_terms": "Every method's value includes the same spin–orbit shift, from two-component X2C with Boettger's screening, in a split-valence basis, with 30% exact and 70% non-collinear Slater exchange, whose spin part is scaled where a transition metal's spin would otherwise change. In tests that scaling itself lowered a state by up to 0.14 eV (2% of an ionisation energy), and which states had it isn't recorded. The shift can also miss much of a degenerate level's lowering, which matters most in small radicals of heavy metals. Adiabatic values and thresholds are for 0 K, with the same unscaled zero-point energies. Vertical ones have none. An affinity is positive where the anion lies below the neutral.", "neutrals_whose_search_was_refined_in_PBE0-D3(BJ)_in_dft": ["W(tBu)Cl5", "WCl5", "tBu"]}, "checks_against_measurements": ["On 24 measured vertical ionisation energies of transition metals' compounds (d⁰ and d¹⁰ halides and oxides, metallocenes and two carbonyls), ωB97M-V is off by a mean of 0.22 eV (2.3%), which passes the limit of 5% that was set beforehand, as do its trends. It had no case like this one, so this counts as unchecked.", "On 23 measured adiabatic ionisation energies of transition metals' compounds (small oxides, carbonyls, Cp compounds and three monofluorides), ωB97M-V is off by a mean of 0.22 eV (2.9%), which passes the limit of 5% that was set beforehand, as do its trends. It had no case like this one, so this counts as unchecked.", "On 36 measured adiabatic electron affinities of transition metals' compounds (mostly oxides and carbonyls, with only two halides), ωB97M-V is off by a mean of 0.20 eV (9.8%), which passes the limit of 12% that was set beforehand, as do its trends. It had no case like this one, so this counts as unchecked.", "On 14 measured vertical detachment energies (two thirds of them of metal halides' closed-shell anions), ωB97M-V is off by a mean of 0.13 eV (2.7%), but that is too few to judge. It gave no value for 1 more. Its mean signed error is -2.0%, and its largest is 0.22 eV. Its differences between related molecules are 17% off, and 5 of the 5 that are clearly not zero have the right sign. The other methods' mean errors are PBE0-D3(BJ) 11.1% on 14, r²SCAN-D4 15.0% on 14, B2GP-PLYP-D3(BJ) 5.4% on 14, CCSD(T) 1.2% on 14.", "On 16 measured thresholds of dissociative ionisation (of halomethanes, three hydrides and three carbonyls), ωB97M-V is off by a mean of 0.25 eV (2.1%), which passes the limit of 3% that was set beforehand, as do its trends. It had no case like this one, so this counts as unchecked.", "Vertical affinities and the other thresholds have no check of their own."], "check_of_the_search": "120 of these molecules, of up to 25 atoms, were drawn at random and calculated again from other starts, with twice the search. Of 63 main-group ones, 59 kept their ionisation energies and adiabatic affinity within 0.05 eV (about 0.5% of an ionisation energy), and in 1 a value changed by over 0.2 eV or only one search found the ion. Of 57 with a transition metal, 54 kept their ionisation energies and adiabatic affinity within 0.05 eV (about 0.5% of an ionisation energy), and in none a value changed by over 0.2 eV or only one search found the ion.", "check_in_a_second_code": "Psi4 1.11 repeated ωB97M-V's single points for 56 small molecules drawn at random, from its own first guess and with no search for the electronic state. Of 99 adiabatic ionisation energies and affinities, 88 agree within 0.02 eV (about 0.2% of an ionisation energy, or 1% of an affinity), and 9 differ by over 0.1 eV. In 8 of those Psi4's total energies are the higher, as they would be if it stopped in a higher state. The median difference is 0.3 meV. ", "doubts": ["Some of these results are doubtful; see the notes after them."], "ionisation": {"vertical_ionisation_energy": {"eV": {"ωB97M-V": 9.5, "PBE0-D3(BJ)": 9.2, "r²SCAN-D4": 9.0, "B2GP-PLYP-D3(BJ)": 9.3}, "agreement": "They agree on its sign, and span 0.50 eV (5% of ωB97M-V's).", "of_which_eV": {"spin–orbit": 0.01}}, "adiabatic_ionisation_energy": {"the_ion_is": "rearranged", "eV": {"ωB97M-V": 6.59, "PBE0-D3(BJ)": 6.7, "r²SCAN-D4": 6.83, "B2GP-PLYP-D3(BJ)": 6.97}, "agreement": "They agree on its sign, and span 0.38 eV (6% of ωB97M-V's).", "of_which_eV": {"zero-point": -0.01, "spin–orbit": -0.04}}, "the_ion's_relaxation_from_the_neutral's_structure_in_ωB97M-V_eV": -2.86, "the_orbital_that_is_emptied_in_ωB97M-V": {"percent_on": {"Cl 3p": 36, "C 2p": 32, "W 5d": 20, "H 1s": 8}, "rms_radius_Å": 2.2, "without_that_electron_it_is_a": "doublet"}, "notes": ["W(tBu)Cl5⁺ has 1 stretched or broken W–C bond (3.87 Å) and 1 new C–Cl contact at a bonding distance (1.93 Å).", "A spectrum is unlikely to show the adiabatic value, since that form is so unlike the neutral, and a barrier may lie between them."]}, "attachment": {"vertical_electron_affinity": {"eV": {"ωB97M-V": 3.6, "PBE0-D3(BJ)": 3.32, "r²SCAN-D4": 3.11, "B2GP-PLYP-D3(BJ)": 3.19}, "agreement": "They agree on its sign, and span 0.49 eV (14% of ωB97M-V's).", "of_which_eV": {"spin–orbit": 0.14}}, "adiabatic_electron_affinity": {"eV": {"ωB97M-V": 3.94, "PBE0-D3(BJ)": 3.62, "r²SCAN-D4": 3.46, "B2GP-PLYP-D3(BJ)": 3.51}, "agreement": "They agree on its sign, and span 0.48 eV (12% of ωB97M-V's).", "of_which_eV": {"zero-point": 0.05, "spin–orbit": 0.09}}, "anion's_vertical_detachment_energy": {"eV": {"ωB97M-V": 4.15, "PBE0-D3(BJ)": 3.81, "r²SCAN-D4": 3.56, "B2GP-PLYP-D3(BJ)": 3.66}, "agreement": "They agree on its sign, and span 0.59 eV (14% of ωB97M-V's).", "of_which_eV": {"spin–orbit": 0.09}}, "the_ion's_relaxation_from_the_neutral's_structure_in_ωB97M-V_eV": -0.34, "the_extra_electron's_orbital_in_the_relaxed_anion_in_ωB97M-V": {"percent_on": {"W 5d": 67, "Cl 3p": 29}, "rms_radius_Å": 1.7, "without_that_electron_it_is_a": "singlet"}}, "breaking": {"a_threshold_is": "The least energy that an electron has to bring, for two parts at rest in their lowest forms. An ion can appear later than that, since no barrier or rate of breaking is calculated, and attachment happens only at the molecule's resonances, which aren't calculated either. A negative threshold means that the step gives out energy. To break a bond into neutrals or an ion pair, an electron usually has to excite the molecule first, which can take several eV more than the energy given. Only the breaks that are listed were calculated, and another, such as one within a ligand or the loss of H2 or HX, may need less.", "breaks": [{"parts": [{"species": "WCl5", "name": "tungsten pentachloride", "spins": {"WCl5": "doublet", "WCl5⁺": "singlet", "WCl5⁻": "triplet"}, "in_ωB97M-V_eV": {"adiabatic ionisation energy": 8.82, "adiabatic electron affinity": 3.58}}, {"species": "tBu", "name": "tert-butyl radical", "spins": {"tBu": "doublet", "tBu⁺": "singlet", "tBu⁻": "singlet"}, "in_ωB97M-V_eV": {"adiabatic ionisation energy": 6.61, "adiabatic electron affinity": -0.14}}], "thresholds": [{"bond dissociation energy at 0 K": "W(tBu)Cl5 → WCl5 + tBu", "eV": {"ωB97M-V": 0.46, "PBE0-D3(BJ)": 0.5, "r²SCAN-D4": 0.52, "B2GP-PLYP-D3(BJ)": 0.88}, "agreement": "They agree on its sign, and span 0.42 eV (91% of ωB97M-V's).", "of_which_eV": {"zero-point": -0.18, "spin–orbit": -0.08}}, {"dissociative ionisation": "e⁻ + W(tBu)Cl5 → WCl5⁺ + tBu + 2 e⁻", "eV": {"ωB97M-V": 9.28, "PBE0-D3(BJ)": 9.05, "r²SCAN-D4": 8.85, "B2GP-PLYP-D3(BJ)": 9.28}, "agreement": "They agree on its sign, and span 0.43 eV (5% of ωB97M-V's).", "of_which_eV": {"zero-point": -0.16, "spin–orbit": 0.04}, "dissociation_energy_of_W(tBu)Cl5⁺_into_these_in_ωB97M-V_eV": 2.69}, {"dissociative ionisation": "e⁻ + W(tBu)Cl5 → WCl5 + tBu⁺ + 2 e⁻", "eV": {"ωB97M-V": 7.07, "PBE0-D3(BJ)": 7.25, "r²SCAN-D4": 7.3, "B2GP-PLYP-D3(BJ)": 7.59}, "agreement": "They agree on its sign, and span 0.52 eV (7% of ωB97M-V's).", "of_which_eV": {"zero-point": -0.17, "spin–orbit": -0.08}, "dissociation_energy_of_W(tBu)Cl5⁺_into_these_in_ωB97M-V_eV": 0.49}, {"dissociative attachment": "e⁻ + W(tBu)Cl5 → WCl5⁻ + tBu", "eV": {"ωB97M-V": -3.12, "PBE0-D3(BJ)": -2.8, "r²SCAN-D4": -2.6, "B2GP-PLYP-D3(BJ)": -2.39}, "agreement": "They agree on its sign, and span 0.73 eV (23% of ωB97M-V's).", "of_which_eV": {"zero-point": -0.2, "spin–orbit": -0.01}, "dissociation_energy_of_W(tBu)Cl5⁻_into_these_in_ωB97M-V_eV": 0.83}, {"dissociative attachment": "e⁻ + W(tBu)Cl5 → WCl5 + tBu⁻", "eV": {"ωB97M-V": 0.6, "PBE0-D3(BJ)": 0.75, "r²SCAN-D4": 0.75, "B2GP-PLYP-D3(BJ)": 1.02}, "agreement": "They agree on its sign, and span 0.42 eV (70% of ωB97M-V's).", "of_which_eV": {"zero-point": -0.24, "spin–orbit": -0.08}, "dissociation_energy_of_W(tBu)Cl5⁻_into_these_in_ωB97M-V_eV": 4.54}, {"ion pair": "e⁻ + W(tBu)Cl5 → WCl5⁻ + tBu⁺ + e⁻", "eV": {"ωB97M-V": 3.5, "PBE0-D3(BJ)": 3.95, "r²SCAN-D4": 4.18, "B2GP-PLYP-D3(BJ)": 4.32}, "agreement": "They agree on its sign, and span 0.82 eV (23% of ωB97M-V's).", "of_which_eV": {"zero-point": -0.19, "spin–orbit": -0.01}}]}, {"parts": [{"species": "W(tBu)Cl4", "name": "(tert-butyl)tetrachlorotungsten", "spins": {"W(tBu)Cl4": "doublet", "W(tBu)Cl4⁺": "singlet", "W(tBu)Cl4⁻": "triplet"}, "in_ωB97M-V_eV": {"adiabatic ionisation energy": 8.11, "adiabatic electron affinity": 3.09}}, {"species": "Cl", "name": "chlorine atom", "spins": {"Cl": "doublet", "Cl⁺": "triplet", "Cl⁻": "singlet"}, "in_ωB97M-V_eV": {"adiabatic ionisation energy": 12.99, "adiabatic electron affinity": 3.59}}], "thresholds": [{"bond dissociation energy at 0 K": "W(tBu)Cl5 → W(tBu)Cl4 + Cl", "eV": {"ωB97M-V": 1.7, "PBE0-D3(BJ)": 1.91, "r²SCAN-D4": 2.12, "B2GP-PLYP-D3(BJ)": 2.08}, "agreement": "They agree on its sign, and span 0.42 eV (25% of ωB97M-V's).", "of_which_eV": {"zero-point": -0.08, "spin–orbit": -0.14}}, {"dissociative ionisation": "e⁻ + W(tBu)Cl5 → W(tBu)Cl4⁺ + Cl + 2 e⁻", "eV": {"ωB97M-V": 9.82, "PBE0-D3(BJ)": 9.75, "r²SCAN-D4": 9.78, "B2GP-PLYP-D3(BJ)": 9.81}, "agreement": "They agree on its sign, and span 0.07 eV (1% of ωB97M-V's).", "of_which_eV": {"zero-point": -0.06, "spin–orbit": -0.06}, "dissociation_energy_of_W(tBu)Cl5⁺_into_these_in_ωB97M-V_eV": 3.23}, {"dissociative ionisation": "e⁻ + W(tBu)Cl5 → W(tBu)Cl4 + Cl⁺ + 2 e⁻", "eV": {"ωB97M-V": 14.69, "PBE0-D3(BJ)": 14.88, "r²SCAN-D4": 15.15, "B2GP-PLYP-D3(BJ)": 14.97}, "agreement": "They agree on its sign, and span 0.46 eV (3% of ωB97M-V's).", "of_which_eV": {"zero-point": -0.08, "spin–orbit": -0.11}, "dissociation_energy_of_W(tBu)Cl5⁺_into_these_in_ωB97M-V_eV": 8.1}, {"dissociative attachment": "e⁻ + W(tBu)Cl5 → W(tBu)Cl4⁻ + Cl", "eV": {"ωB97M-V": -1.38, "PBE0-D3(BJ)": -0.93, "r²SCAN-D4": -0.57, "B2GP-PLYP-D3(BJ)": -0.73}, "agreement": "They agree on its sign, and span 0.81 eV (59% of ωB97M-V's).", "of_which_eV": {"zero-point": -0.11, "spin–orbit": -0.1}, "dissociation_energy_of_W(tBu)Cl5⁻_into_these_in_ωB97M-V_eV": 2.56}, {"dissociative attachment": "e⁻ + W(tBu)Cl5 → W(tBu)Cl4 + Cl⁻", "eV": {"ωB97M-V": -1.88, "PBE0-D3(BJ)": -1.61, "r²SCAN-D4": -1.45, "B2GP-PLYP-D3(BJ)": -1.42}, "agreement": "They agree on its sign, and span 0.46 eV (24% of ωB97M-V's).", "of_which_eV": {"zero-point": -0.08, "spin–orbit": -0.1}, "dissociation_energy_of_W(tBu)Cl5⁻_into_these_in_ωB97M-V_eV": 2.06}, {"ion pair": "e⁻ + W(tBu)Cl5 → W(tBu)Cl4⁺ + Cl⁻ + e⁻", "eV": {"ωB97M-V": 6.23, "PBE0-D3(BJ)": 6.23, "r²SCAN-D4": 6.2, "B2GP-PLYP-D3(BJ)": 6.31}, "agreement": "They agree on its sign, and span 0.11 eV (2% of ωB97M-V's).", "of_which_eV": {"zero-point": -0.06, "spin–orbit": -0.02}}]}], "notes": ["In ωB97M-V the lowest dissociative ionisation here is e⁻ + W(tBu)Cl5 → WCl5 + tBu⁺ + 2 e⁻, at 7.07 eV. It's the lowest in the other methods too.", "In ωB97M-V the lowest dissociative attachment here is e⁻ + W(tBu)Cl5 → WCl5⁻ + tBu, at -3.12 eV. It's the lowest in the other methods too."]}, "structures": [{"species": "W(tBu)Cl5", "spin": "singlet", "in_ωB97X-D3(BJ)": {"parts": [{"part": "W", "count": 1, "Hirshfeld_charge_e": 0.55}, {"part": "tBu", "count": 1, "distances_Å": {"W–C": 2.212}, "Hirshfeld_charge_e": -0.01}, {"part": "Cl", "count": 1, "distances_Å": {"W–Cl": 2.346}, "Hirshfeld_charge_e": -0.15}, {"part": "Cl", "count": 2, "distances_Å": {"W–Cl": 2.26}, "Hirshfeld_charge_e": -0.06}, {"part": "Cl", "count": 1, "distances_Å": {"W–Cl": 2.311}, "Hirshfeld_charge_e": -0.16}, {"part": "Cl", "count": 1, "distances_Å": {"W–Cl": 2.283}, "Hirshfeld_charge_e": -0.11}], "angles_degrees": {"C–W–Cl": [77, 87, 114, 156], "Cl–W–Cl": [78, 86, 90, 95, 96, 166, 169]}, "zero_point_energy_eV": 3.549, "atoms_Å": "W 0.000 0.000 0.000; C 0.920 2.491 -1.810; C 0.008 1.261 -1.818; C -1.351 1.686 -2.379; C 0.627 0.146 -2.709; H 0.835 2.999 -2.785; H 1.974 2.234 -1.654; H 0.611 3.204 -1.033; H -1.985 0.832 -2.644; H -1.185 2.282 -3.292; H -1.892 2.318 -1.661; H 0.718 0.601 -3.710; H -0.008 -0.744 -2.820; H 1.638 -0.160 -2.406; Cl -0.907 2.025 0.761; Cl -1.963 -0.830 -0.752; Cl 2.152 0.628 0.282; Cl 0.839 -2.129 -0.320; Cl -0.387 -0.472 2.200"}}, {"species": "W(tBu)Cl5⁺", "spin": "doublet", "⟨S²⟩_in_ωB97M-V": 0.75, "starts_relaxed": {"by the learned potential": 21, "by DFT": 3}, "in_ωB97X-D3(BJ)": {"parts": [{"part": "W", "count": 1, "Hirshfeld_charge_e": 0.55, "Hirshfeld_spin": 0.74}, {"part": "tBu", "count": 1, "distances_Å": {"W–C": 3.869}, "Hirshfeld_charge_e": 0.33, "Hirshfeld_spin": 0.01}, {"part": "Cl", "count": 1, "distances_Å": {"W–Cl": 2.529}, "Hirshfeld_charge_e": 0.07, "Hirshfeld_spin": 0.01}, {"part": "Cl", "count": 2, "distances_Å": {"W–Cl": 2.209}, "Hirshfeld_charge_e": 0.02, "Hirshfeld_spin": 0.03}, {"part": "Cl", "count": 2, "distances_Å": {"W–Cl": 2.216}, "Hirshfeld_charge_e": -0.01, "Hirshfeld_spin": 0.1}], "angles_degrees": {"C–W–Cl": [26, 72, 80, 107, 158], "Cl–W–Cl": [81, 87, 94, 95, 115, 116, 127, 176]}, "zero_point_energy_eV": 3.54, "atoms_Å": "W 0.000 0.000 0.000; C 0.539 4.335 -2.400; C -0.239 3.031 -2.392; C -1.728 3.217 -2.611; C 0.384 1.957 -3.258; H 0.469 4.756 -3.416; H 1.601 4.176 -2.166; H 0.115 5.066 -1.699; H -2.279 2.271 -2.536; H -1.865 3.610 -3.631; H -2.153 3.945 -1.906; H 0.303 2.294 -4.304; H -0.149 0.998 -3.183; H 1.449 1.815 -3.033; Cl -0.079 2.467 -0.551; Cl -1.889 -0.192 -1.130; Cl 2.042 -0.005 -0.819; Cl 0.037 -2.125 0.626; Cl -0.206 0.793 2.051"}}, {"species": "W(tBu)Cl5⁻", "spin": "doublet", "⟨S²⟩_in_ωB97M-V": 0.76, "starts_relaxed": {"by the learned potential": 21, "by DFT": 3}, "in_ωB97X-D3(BJ)": {"parts": [{"part": "W", "count": 1, "Hirshfeld_charge_e": 0.48, "Hirshfeld_spin": 0.79}, {"part": "tBu", "count": 1, "distances_Å": {"W–C": 2.188}, "Hirshfeld_charge_e": -0.32, "Hirshfeld_spin": 0.0}, {"part": "Cl", "count": 1, "distances_Å": {"W–Cl": 2.38}, "Hirshfeld_charge_e": -0.3, "Hirshfeld_spin": 0.04}, {"part": "Cl", "count": 1, "distances_Å": {"W–Cl": 2.377}, "Hirshfeld_charge_e": -0.22, "Hirshfeld_spin": 0.02}, {"part": "Cl", "count": 2, "distances_Å": {"W–Cl": 2.338}, "Hirshfeld_charge_e": -0.21, "Hirshfeld_spin": 0.07}, {"part": "Cl", "count": 1, "distances_Å": {"W–Cl": 2.33}, "Hirshfeld_charge_e": -0.21, "Hirshfeld_spin": 0.01}], "angles_degrees": {"C–W–Cl": [79, 91, 110, 159], "Cl–W–Cl": [80, 87, 90, 91, 93, 171, 174]}, "zero_point_energy_eV": 3.497, "atoms_Å": "W 0.000 0.000 0.000; C -2.443 -1.561 -1.318; C -1.769 -1.288 0.032; C -2.689 -0.360 0.868; C -1.629 -2.628 0.766; H -1.772 -2.128 -1.980; H -2.729 -0.635 -1.833; H -3.357 -2.165 -1.154; H -2.884 0.604 0.373; H -2.295 -0.166 1.876; H -3.661 -0.877 0.984; H -0.897 -3.274 0.259; H -1.308 -2.498 1.807; H -2.606 -3.148 0.765; Cl 2.214 0.727 -0.484; Cl 0.777 -1.862 -1.257; Cl 0.729 -0.901 2.031; Cl -0.799 1.104 -1.900; Cl -0.445 1.964 1.173"}}], "notes_on_the_results": {"doubts": ["ωB97M-V lies 0.45 eV outside the other functionals' range for e⁻ + W(tBu)Cl5 → WCl5⁻ + tBu⁺ + e⁻ (and over 0.3 eV for the adiabatic electron affinity, the anion's vertical detachment energy and 2 more thresholds), so the main value is unsure. In smaller compounds of transition metals where it did so, CCSD(T) usually lay towards the others.", "The methods disagree on the spin of W(tBu)Cl4⁺: the triplet is lower in ωB97M-V, by up to 0.33 eV. The relaxed W(tBu)Cl4⁺ is taken as the singlet in every method."]}, "run_times": ["ωB97X-D3(BJ) relaxations of a neutral species, with its vibrations, and its single points in four functionals and with spin–orbit coupling, and its ions at that structure, its Hartree–Fock orbitals and its dipole in small fields, in PySCF, 2 runs (18 to 19 atoms): 2,060 to 2,352 s each on 16 vCPUs (AMD EPYC).", "search over the ions' shapes, conformers and spins, with the learned potential OrbMol-v2, 4 runs (6 to 19 atoms): 30 to 151 s each on 4 vCPUs (AMD EPYC).", "ωB97X-D3(BJ) relaxations of a cation, with its vibrations, and its single points in four functionals and with spin–orbit coupling, in PySCF, 2 runs (18 to 19 atoms): 2,424 to 3,050 s each on 16 vCPUs (AMD EPYC).", "ωB97X-D3(BJ) relaxations of an anion, with its vibrations, and its single points in four functionals and with spin–orbit coupling, in PySCF, 2 runs (18 to 19 atoms): 2,707 to 3,324 s each on 16 vCPUs (AMD EPYC, Intel Xeon).", "ωB97X-D3(BJ) relaxations of a cation, with a single point in ωB97M-V, in PySCF (19 atoms): 301 s on 8 vCPUs (AMD EPYC).", "ωB97X-D3(BJ) relaxations of a neutral species, with its vibrations, and its single points in four functionals and with spin–orbit coupling, and its ions at that structure, its Hartree–Fock orbitals and its dipole in small fields, in PySCF (6 atoms): 1,777 s on 8 vCPUs (AMD EPYC).", "ωB97X-D3(BJ) relaxations of a cation, with its vibrations, and its single points in four functionals and with spin–orbit coupling, in PySCF (6 atoms): 1,019 s on 8 vCPUs (AMD EPYC).", "ωB97X-D3(BJ) relaxations of an anion, with its vibrations, and its single points in four functionals and with spin–orbit coupling, in PySCF (6 atoms): 2,728 s on 8 vCPUs (AMD EPYC).", "ωB97X-D3(BJ) relaxations of a neutral species, with its vibrations, and its single points in four functionals and with spin–orbit coupling, and its ions at that structure, its Hartree–Fock orbitals and its dipole in small fields, in PySCF, 2 runs (1 to 13 atoms): 20 to 315 s each on 4 vCPUs (AMD EPYC).", "ωB97X-D3(BJ) relaxations of a cation, with its vibrations, and its single points in four functionals and with spin–orbit coupling, in PySCF, 2 runs (1 to 13 atoms): 14 to 149 s each on 4 vCPUs (AMD EPYC).", "ωB97X-D3(BJ) relaxations of an anion, with its vibrations, and its single points in four functionals and with spin–orbit coupling, in PySCF, 2 runs (1 to 13 atoms): 13 to 297 s each on 4 vCPUs (AMD EPYC).", "search over shapes, conformers and spins, with the learned potential OrbMol-v2 (18 atoms): 47 s on 4 vCPUs (AMD EPYC)."]}